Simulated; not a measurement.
{"formula": "Sc3Pd4Ge2Si2", "space_group": "Immm", "property": "orbital make-up of the electronic states", "method": {"name": "r²SCAN, with Löwdin's projections of the states", "program": "our DFT code", "known_error": "In our tests on 61 crystals, our DFT code and VASP agreed within 0.05 eV on a centre and 1 point on a share nine times in ten, but another choice of orbitals often changes a share by 10 to 60% of itself, and typically moves a centre by 0.1 eV, or by 0.3 for an early metal's d and 0.7 for a metal's p."}, "notes": ["Our DFT code projects the states on free atoms' orbitals, made orthogonal by Löwdin's method, and our own script averages over energy, so counts and shares are approximate.", "A shell's centre is the mean energy of the middle 80% of its filled states, over all its element's atoms, and its marks are the means around their 10% and 90% points. Its count includes its share of the bonds, so a formally empty shell has one too.", "Energies are from the Fermi level, and states are counted down to −12 eV, or −17 for Sc 3d, Ge 4s, Ge 4p and Si 3p. A shell may have gaps between its marks, so its centre is a mean and needn't be a level. Weight in a distant band can pull a mark far out, and the centre too.", "Densities of states are of both spins, and are converged to about 5%, except beside narrow peaks and in dips. Those at the Fermi level are averaged over about 0.1 eV, so beside a steep edge they take in its tail.", "The rest of the states lies in shells that aren't named, such as most elements' outer s, or in no orbital, as between the atoms. Most metals' empty p shells aren't projected on, so their neighbours' counts and shares take in part of that weight.", "The d shell of Sc is wide enough to take in part of the neighbours' states, so its weight in the filled states and at the Fermi level can be too high."], "values": {"filled_shells": {"Sc 3d": {"electrons_per_atom": 1.8, "centre_eV": -2.17, "lower_mark_eV": -6.6, "upper_mark_eV": -0.3}, "Pd 4d": {"electrons_per_atom": 9.2, "centre_eV": -4.03, "lower_mark_eV": -5.8, "upper_mark_eV": -2.2}, "Ge 4s": {"electrons_per_atom": 1.4, "centre_eV": -9.0, "lower_mark_eV": -10.7, "upper_mark_eV": -4.5}, "Ge 4p": {"electrons_per_atom": 3.2, "centre_eV": -2.97, "lower_mark_eV": -5.9, "upper_mark_eV": -0.8}, "Si 3p": {"electrons_per_atom": 3.0, "centre_eV": -3.79, "lower_mark_eV": -6.1, "upper_mark_eV": -0.7}}, "states_at_the_fermi_level_per_eV_per_atom": 0.41, "mean_states_per_eV_per_atom_in_ranges_from_the_fermi_level": {"−1.5 to 0 eV": 0.49, "−0.3 to 0 eV": 0.39, "0 to 0.3 eV": 0.52, "0 to 1.5 eV": 0.45}, "shares_at_the_fermi_level_percent": {"Sc 3d": 44, "Pd 4d": 19, "Si 3p": 17, "Ge 4p": 13, "Ge 4s": 1, "the rest": 6}, "states_at_the_fermi_level_per_eV_per_atom_of_its_element": {"Sc 3d": 0.66, "Pd 4d": 0.22, "Ge 4s": 0.016, "Ge 4p": 0.29, "Si 3p": 0.39}}, "structure": {"cell": {"a": 3.951, "b": 6.887, "c": 13.374}, "sites": [["Sc", "2a", 0, 0, 0], ["Sc", "4j", 0.5, 0, 0.377], ["Pd", "8l", 0, 0.299, 0.3221], ["Ge", "4h", 0, 0.1894, 0.5], ["Si", "4i", 0, 0, 0.2207]], "relaxed_in": "r²SCAN", "starting_structure": "a calculated one from the Open Quantum Materials Database"}, "ground_state": {"method": "r²SCAN", "program": "our DFT code", "energy_above_hull_meV_per_atom": 0, "magnetic_order": "none"}, "notes_on_the_results": {"notes": ["Within 1.5 eV of the Fermi level the density of states, per eV and atom and averaged over about 0.1 eV, is highest (0.86) at the upper end of that range. Within 1.5 eV of the Fermi level it is lowest (0.29) at +0.95 eV."]}, "run_times": {"this_property": ["Our DFT code, r²SCAN single point with density of states (11 atoms, 9×9×9 k-mesh, 17×17×17 k-mesh for the density of states): 54 s on 16 vCPUs (AMD EPYC)."]}}